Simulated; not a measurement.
{"formula": "Cs2K2TeO5", "space_group": "P4_2/mnm", "property": "relaxed structure and formation energy", "method": {"name": "r²SCAN", "program": "dft", "known_error": "On oxides and halides in our tests, it missed measured formation enthalpies by 0.07 eV per atom and volumes by 1% on average. Its competing phases and elements may have used any of our builds. Put on one zero, their energies agreed within 0.13 meV per atom in nine of ten, but about one magnetic run in fifty ended in another state."}, "notes": ["A learned potential took the relaxation's first steps, and DFT finished it. No distortion of lower symmetry was looked for, except any that an order of spins or orbitals brings, so the crystal may be unstable against one.", "The values with spin–orbit coupling rest on a further run, with no atom moved. All the others leave it out.", "The hull is built from a list of measured and predicted phases of these elements, in the same method. Most of those were relaxed by a learned potential and then loosely by DFT, which in a few left the potential's cell as it was.", "A label such as Cs1 counts that element's sites, in the structure's order.", "The formation energy is relative to bcc Cs, bcc K, trigonal Te and O₂ molecules.", "Our list of phases has no other structure of this formula, so none was compared.", "The gap in r²SCAN is typically 20 to 30% too narrow, by our tests."], "structure": {"cell": {"a": 9.178, "c": 9.624}, "sites": [["Cs", "4d", 0, 0.5, 0.25], ["Cs", "4f", 0.165, 0.165, 0], ["K", "8j", 0.3754, 0.3754, 0.2168], ["Te", "4g", 0.3098, 0.6902, 0], ["O", "4g", 0.1655, 0.8345, 0], ["O", "8i", 0.2314, 0.4992, 0], ["O", "8j", 0.1778, 0.1778, 0.3001]], "relaxed_in": "r²SCAN", "before_relaxation": {"source": "a measured one from the Crystallography Open Database", "space_group": "P4_2/mnm", "cell": {"a": 9.162, "c": 9.592}, "sites": [["Cs", "4d", 0, 0.5, 0.25], ["Cs", "4f", 0.1662, 0.1662, 0], ["K", "8j", 0.3769, 0.3769, 0.2164], ["Te", "4g", 0.3082, 0.6918, 0], ["O", "4g", 0.1635, 0.8365, 0], ["O", "8i", 0.2312, 0.5012, 0], ["O", "8j", 0.1812, 0.1812, 0.2978]]}}, "values": {"formation_energy_eV_per_atom": -1.608, "energy_above_hull_meV_per_atom": 0, "cohesive_energy_eV_per_atom": 3.56, "band_gap_eV": 2.87, "gap_is_direct": false, "least_direct_gap_eV": 2.9, "density_g_per_cm3": 4.52, "volume_Å3_per_atom": 20.27, "magnetic_order": "none", "formation_energy_with_spin_orbit_eV_per_atom": -1.602, "band_gap_with_spin_orbit_eV": 2.87, "least_direct_gap_with_spin_orbit_eV": 2.9, "dimensions_of_bonding": 3, "is_polar": false, "nearest_neighbours_Å": {"Te–O": 1.87, "K–O": 2.69, "Cs–O": 2.89}, "neighbours": {"Cs1": "8 O (4 at 3.21 and 4 at 3.41 Å)", "Cs2": "6 O (2 at 2.89, 2 at 3.03 and 2 at 3.13 Å) [CsO₆ octahedron, angles 68 to 101°]", "K": "6 O at 2.69 to 2.82 Å", "Te": "5 O (1 at 1.87, 2 at 1.90 and 2 at 1.93 Å)", "O1": "1 Te at 1.87 Å, 2 K at 2.78 Å and 2 Cs at 3.03 Å", "O2": "1 Te at 1.90 Å, 2 K at 2.72 Å and 3 Cs (1 at 3.13 and 2 at 3.21 Å)", "O3": "1 Te at 1.93 Å, 3 K (1 at 2.69 and 2 at 2.82 Å) and 3 Cs (1 at 2.89 and 2 at 3.41 Å)"}, "shortest_distances_of_other_pairs_Å": {"K–K": 3.24, "Cs–K": 3.44}, "lowest_mixture_of_other_formulas": [{"formula": "Cs4TeO5", "space_group": "I4", "share_of_atoms": 0.5, "formation_energy_eV_per_atom": -1.535, "structure_is_from": "OQMD"}, {"formula": "K4TeO5", "space_group": "I4", "share_of_atoms": 0.5, "formation_energy_eV_per_atom": -1.6, "structure_is_from": "OQMD"}], "energy_above_that_mixture_meV_per_atom": -40}, "measured": ["Measured at an unlisted temperature: a = 9.162 Å and c = 9.592 Å (Untenecker and Hoppe, Journal of the Less-Common Metals 124, 29, 1986; COD 1530932). The relaxed volume is 0.7% larger. In the measured cell, the relaxed fractional coordinates put every atom within 0.05 Å of its measured place.", "Measured: volume 20.13 Å³/atom (diffraction)."], "notes_on_the_results": {"notes": ["The relaxed crystal is itself among the listed phases, one from the Materials Project, and the Materials Project or the COD lists a sample in its space group.", "No moments survive from a start with parallel spins.", "The band gap is indirect, from Z to Γ. The least direct gap lies at Γ."]}, "run_times": {"relaxation_and_ground_state": ["The learned potential PET-MAD, first guess at the structure, which DFT may not use (40 atoms): 13 s on 4 vCPUs (AMD EPYC).", "r²SCAN single point, 2 runs (40 atoms): 12 s (54 k-points) and 13 s (3×3×3 k-mesh, spin-polarised) on 16 vCPUs (AMD EPYC).", "r²SCAN single point (40 atoms, 8 k-points): 16 s on 4 vCPUs (AMD EPYC).", "r²SCAN relaxation (40 atoms, 3×3×3 k-mesh, 5 steps): 17 s on 16 vCPUs (AMD EPYC).", "r²SCAN single point with band energies, 2 runs (40 atoms, 3×3×3 k-mesh): 15 s (bands at 19 k-points) and 35 s (bands at 53 k-points) on 16 vCPUs (AMD EPYC).", "r²SCAN+SOC single point with band energies (40 atoms, 8 k-points, bands at 12 k-points): 34 s on 16 vCPUs (AMD EPYC).", "Together these used 36 vCPU-minutes."]}}